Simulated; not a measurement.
{"formula": "SrIn2", "space_group": "P6_3/mmc", "property": "vacancy", "of": {"defect": "Sr vacancy", "charge": 0}, "method": {"name": "r²SCAN supercell, relaxed in a fixed cell", "program": "dft", "known_error": "In 25 pure metals the vacancy's energy was 0.3 eV from the measured one on average and up to 1.1 eV off; no alloy or metallic compound was checked, and of magnetic compounds only two oxides, whose O vacancies were 0.3 and 0.9 eV too high."}, "notes": ["It is in a supercell of 48 atoms that repeats every 10.1 Å.", "Its cell was run without spin, so no moment was looked for. The defect shifts the Fermi level of so small a cell, so the energy can lie 0.5 eV above a lone defect's.", "In the compound the chemical potential of Sr is at most its element's, and wherever it is lower, the vacancy costs less by as much."], "caution": "Some of these results are doubtful; see the notes after them.", "structure": {"cell": {"a": 5.038, "c": 8.136}, "sites": [["Sr", "2b", 0, 0, 0.25], ["In", "4f", "1/3", "2/3", 0.0471]], "relaxed_in": "r²SCAN", "starting_structure": "a calculated one from the Materials Project"}, "values": {"formation_energy_with_its_atom_put_in_its_element_eV": 2.1, "the_same_with_no_atom_moved_eV": 2.35, "element_as": "fcc Sr (space group Fm-3m, ferromagnetic in r²SCAN, unlike the real metal; the moments lower that metal by about 8 meV per Sr atom)", "change_of_net_moment_muB": null}, "ground_state": {"method": "r²SCAN", "program": "dft", "energy_above_hull_meV_per_atom": 0, "magnetic_order": "none"}, "notes_on_the_results": {"notes": ["The energy with no atom moved is rough, since it adds the gain by relaxing as found on the relaxation's coarser k-points.", "Relaxing moves the nearest atoms: 12 In by 0.03 to 0.15 Å inwards.", "The final run's finer k-points lowered the vacancy's energy by 0.10 eV, which is included. A learned potential (PET-OMat) gave DFT its first guess, and found no other low minimum by pushing the atoms around this vacancy.", "The remaining notes are on the crystal's structure and ground state.", "Learned potentials relaxed some other structures of this formula and put them higher, and DFT didn't calculate them, so one may still be lower."]}, "run_times": {"this_property": ["The learned potential PET-OMat, relaxations of a supercell with a vacancy (47 atoms, 1 defect position): 33 s on 16 vCPUs (AMD EPYC).", "r²SCAN relaxation in a fixed cell, 2 runs (18 k-points, 4 steps): 22 s (48 atoms) and 28 s (47 atoms) on 16 vCPUs (AMD EPYC).", "r²SCAN single point, 2 runs (6 atoms): 6 s (144 k-points) and 16 s (1,152 k-points) on 4 vCPUs (AMD EPYC).", "r²SCAN single point, 2 runs (47 atoms): 16 s (18 k-points) and 69 s (144 k-points) on 16 vCPUs (AMD EPYC).", "Together these used 46 vCPU-minutes.", "Its runs, timed or not, include those on the perfect crystal, but not any shared ones behind its element's energy."]}}